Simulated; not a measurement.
{"formula": "KLa2TaO6", "space_group": "C2/m", "property": "spin–orbit splittings at the band edges", "method": {"name": "r²SCAN with spin–orbit coupling", "program": "dft", "known_error": "In our tests on 11 semiconductors with no atom heavier than tellurium, r²SCAN's split-off energies were typically 5% under the measured ones (in Carrier and Wei, arXiv:cond-mat/0403409), while its gaps are usually too narrow, and its spin splittings have had only one test against measurement (Sakano et al., arXiv:1205.3005)."}, "notes": ["The bands, and so the gap, were made self-consistent with spin–orbit coupling, with no atom moved.", "The crystal has an inversion, which with time reversal keeps every level twofold, so no band's spins are split.", "Coordinates of k are in the reciprocal axes of the conventional cell.", "The remaining notes are on the crystal's structure and ground state.", "In a wide-gap oxide of Ti, V, Nb, Ta, Mo or W, the gap in r²SCAN is typically 0 to 15% below the measured edge of absorption, by our tests."], "values": {"r²SCAN_gap_without_the_coupling_eV": 4.28, "r²SCAN_gap_with_the_coupling_eV": 4.28, "valence_top_at": "near k = (0.71, 0, 0.23)", "conduction_bottom_at": "near k = (0.92, 0, 0.17)", "valence_spin_splitting_meV": 0, "valence_spin_splitting_coefficient_α_eV_Å": 0, "conduction_spin_splitting_meV": 0, "conduction_spin_splitting_coefficient_α_eV_Å": 0}, "structure": {"cell": {"a": 12.774, "b": 5.794, "c": 8.891, "beta": 106.1}, "sites": [["K", "4i", 0.1148, 0, 0.4812], ["La", "4i", 0.1292, 0, 0.9274], ["La", "4i", 0.4105, 0, 0.7925], ["Ta", "4i", 0.3407, 0, 0.2967], ["O", "4g", 0, 0.2522, 0], ["O", "4i", 0.3223, 0, 0.4945], ["O", "8j", 0.0491, 0.2704, 0.7057], ["O", "8j", 0.2375, 0.2302, 0.1697]], "relaxed_in": "r²SCAN", "starting_structure": "a guess, made by putting other elements into another crystal's structure, and relaxing or resizing it with learned potentials"}, "ground_state": {"method": "r²SCAN", "program": "dft", "energy_above_hull_meV_per_atom": 0, "magnetic_order": "none"}, "notes_on_the_results": {"notes": ["Without the coupling, neither edge is a threefold level that lies clear of the other bands, so no split-off energy is given."]}, "run_times": {"this_property": ["r²SCAN+SOC single point with band energies (20 atoms, 30 k-points, with a search for the band edges over many further k-points): 17 s on 16 vCPUs (AMD EPYC)."]}}